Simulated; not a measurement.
{"formula": "K3As", "space_group": "P6_3/mmc", "property": "infrared spectrum", "method": {"name": "r²SCAN+rVV10, from the harmonic vibrations at Γ and the Born charges, with the response to a field in r²SCAN", "program": "dft", "known_error": "In our tests of r²SCAN on 200 measured infrared and Raman lines of 41 crystals, half of the frequencies were within 1.6% and nine in ten within 7%, soft ones worst, but no intensity was compared with a measurement."}, "notes": ["Only a few kinds of bond are examined in naming a mode's motion, so it may also stretch others.", "The lines are at their harmonic, transverse frequencies. Stability away from Γ wasn't calculated. Intensities are areas, averaged over directions and for a mole of the formula as it's written. A relative one has the largest as 100, and is null where symmetry forbids the line. Brackets give the direction of the field that is absorbed. Only the main shares of the kinetic energy are given."], "caution": "The crystal's structure or ground state is in some doubt; see the notes after the results.", "values": {"infrared_active_lines": 4, "strongest_line_cm-1": 89, "its_intensity_km_per_mol": 180, "total_intensity_km_per_mol": 432, "highest_polar_longitudinal_frequency_cm-1": 159, "lines": [{"frequency_cm-1": 48, "symmetry": "E2g", "relative_intensity": null, "raman_active": true, "kinetic_energy": "As 67%, K 33%"}, {"frequency_cm-1": 59, "symmetry": "A2u (∥ c)", "relative_intensity": 26, "raman_active": false, "kinetic_energy": "K 82%, As 18%"}, {"frequency_cm-1": 62, "symmetry": "B1g", "relative_intensity": null, "raman_active": false, "kinetic_energy": "K 87%"}, {"frequency_cm-1": 62, "symmetry": "E2u", "relative_intensity": null, "raman_active": false, "kinetic_energy": "K 100%"}, {"frequency_cm-1": 89, "symmetry": "E1u (⊥ c)", "relative_intensity": 100, "raman_active": false, "kinetic_energy": "K 58%, As 42%", "motion": "stretches K–As"}, {"frequency_cm-1": 94, "symmetry": "E1g", "relative_intensity": null, "raman_active": true, "kinetic_energy": "K 100%"}, {"frequency_cm-1": 98, "symmetry": "B1g", "relative_intensity": null, "raman_active": false, "kinetic_energy": "K 93%"}, {"frequency_cm-1": 103, "symmetry": "E2g", "relative_intensity": null, "raman_active": true, "kinetic_energy": "K 88%", "motion": "stretches K–As"}, {"frequency_cm-1": 117, "symmetry": "B1g", "relative_intensity": null, "raman_active": false, "kinetic_energy": "As 80%, K 20%"}, {"frequency_cm-1": 117, "symmetry": "A2u (∥ c)", "relative_intensity": 63, "raman_active": false, "kinetic_energy": "K 57%, As 43%", "motion": "stretches K–As"}, {"frequency_cm-1": 138, "symmetry": "A1g", "relative_intensity": null, "raman_active": true, "kinetic_energy": "K 100%"}, {"frequency_cm-1": 144, "symmetry": "B2u", "relative_intensity": null, "raman_active": false, "kinetic_energy": "K 100%"}, {"frequency_cm-1": 147, "symmetry": "E1u (⊥ c)", "relative_intensity": 51, "raman_active": false, "kinetic_energy": "K 81%, As 19%", "motion": "stretches K–As"}, {"frequency_cm-1": 147, "symmetry": "E2g", "relative_intensity": null, "raman_active": true, "kinetic_energy": "K 78%, As 22%", "motion": "stretches K–As"}]}, "structure": {"cell": {"a": 5.748, "c": 10.164}, "sites": [["K", "2b", 0, 0, 0.25], ["K", "4f", "1/3", "2/3", 0.5816], ["As", "2c", "1/3", "2/3", 0.25]], "relaxed_in": "r²SCAN+rVV10", "starting_structure": "a measured one from the Crystallography Open Database"}, "ground_state": {"method": "r²SCAN+rVV10", "program": "dft", "energy_above_hull_meV_per_atom": 0, "magnetic_order": "none"}, "notes_on_the_results": {"notes": ["By symmetry, the optical modes are A1g + E1g + 3E2g, seen in Raman spectra alone; 2A2u + 2E1u, seen in infrared spectra alone; and 3B1g + B2u + E2u, seen in neither.", "The Born charges, as means over directions and each element's atoms, are 0.87 for K and −2.60 for As.", "The remaining notes are on the crystal's structure and ground state.", "At its size, the gap in r²SCAN+rVV10 is typically 20 to 40% too narrow, by our tests, and can be under half the real one."]}, "run_times": {"this_property": ["r²SCAN+rVV10 finite-difference Γ-point phonons with their ground state (8 atoms, 196 k-points): 72 s on 16 vCPUs (Intel Xeon).", "r²SCAN DFPT permittivity and Born charges with their ground state (8 atoms, 196 k-points, 405-point k-mesh for the density and further k-points of its own for the field's response): 65 s on 16 vCPUs (AMD EPYC).", "Together these used 37 vCPU-minutes."]}}